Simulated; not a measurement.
{"formula": "NdGaO3", "space_group": "Pnma", "property": "relaxed structure and ground state", "method": {"name": "vdW-DF-cx", "program": "VASP 6.6.1", "in_general": "The crystal is relaxed with density functional theory in VASP, a plane-wave PAW code, using vdW-DF-cx, a nonlocal van der Waals functional, with spin. DFT starts from a learned potential's guess (PET-MAD or PET-OMat) where that lies near the starting structure, and from the starting structure too where the guess goes far. A few collinear magnetic orders are tried wherever a moment survives, and the relaxation keeps the starting symmetry unless such an order lowers it. All this is at 0 K, for perfectly ordered crystals, without zero-point energy, spin–orbit coupling or a Hubbard U. VASP gives the energies, forces and stresses, and our own optimiser moves the atoms and the cell, with the stress corrected for the finite cutoff.", "caveats": ["Holding 4f in the core can leave false steps in formation energy against La and Lu, which keep it in the valence. We haven't measured them in vdW-DF-cx. A frozen 4f shell overstates the lanthanides' contraction. In our r²SCAN tests against measured cells, insulators' volumes were typically 2% too large with Pr or Nd and 1 to 2% too small with Dy to Tm, against 0.5% too large with Y, La or Lu.", "Our PAW files hold the 4f electrons of Nd in the core, as those of a trivalent ion, so its 4f moments and levels are left out unless a method treats that shell by name."]}, "notes": ["Nd is calculated as trivalent, with its 4f electrons held in the core, so their moment and levels are left out.", "Holding 4f in the core can leave false steps in formation energy against La and Lu, which keep it in the valence. We haven't measured them in vdW-DF-cx. A frozen 4f shell overstates the lanthanides' contraction. In our r²SCAN tests against measured cells, insulators' volumes were typically 2% too large with Pr or Nd and 1 to 2% too small with Dy to Tm, against 0.5% too large with Y, La or Lu."], "values": {"volume_Å3_per_atom": 11.6, "density_g_per_cm3": 7.5, "formation_energy_eV_per_atom": -2.793, "band_gap_eV": 3.79, "least_direct_gap_eV": 3.9, "magnetic_order_without_4f_moments": "none"}, "structure": {"cell": {"a": 5.539, "b": 7.723, "c": 5.425}, "sites": [["Nd", "4c", 0.0491, 0.25, 0.4879], ["Ga", "4a", 0, 0, 0], ["O", "4c", 0.4809, 0.25, 0.5836], ["O", "8d", 0.2086, 0.5448, 0.7091]], "relaxed_in": "vdW-DF-cx", "starting_structure": "a measured one from the Crystallography Open Database", "before_relaxation": {"space_group": "Pnma", "cell": {"a": 5.495, "b": 7.687, "c": 5.418}, "sites": [["Nd", "4c", 0.0427, 0.25, 0.4909], ["Ga", "4a", 0, 0, 0], ["O", "4c", 0.4819, 0.25, 0.5803], ["O", "8d", 0.2092, 0.5426, 0.7098]]}}, "measured": ["Measured at an unlisted temperature: a = 5.495 Å, b = 7.687 Å and c = 5.418 Å (Vasylechko et al., Journal of Alloys and Compounds 297, 46, 2000; COD 1522094). The relaxed volume is 1.4% larger. In the measured cell, the relaxed fractional coordinates put every atom within 0.04 Å of its measured place."], "notes_on_the_results": {"notes": ["Relaxed NdGaO₃: space group Pnma, 20 atoms in the primitive cell, 11.60 Å³ per atom, 7.50 g/cm³", "Neighbours: Nd has 8 O at 2.36 to 2.72 Å [2 more O at 3.12 to 3.19 Å]. Ga has 6 O (4 at 1.99 and 2 at 2.00 Å) [GaO₆ octahedron]. O1 has 2 Ga at 1.99 Å (153° apart) and 2 Nd at 2.36 and 2.45 Å. O2 has 2 Ga at 1.99 and 2.00 Å (153° apart) and 3 Nd (1 at 2.39, 1 at 2.57 and 1 at 2.72 Å). The shortest Nd–Ga distance is 3.16 Å, Nd–Nd 3.79 Å and Ga–Ga 3.86 Å.", "Formation energy: −2.793 eV per atom, from double hcp Nd (space group P6_3/mmc), α-Ga (space group Cmce) and O₂ molecules.", "Magnetism: no moments survive from a start with parallel spins. Nd's 4f moment is left out, since its 4f electrons are held in the core.", "Band gap (vdW-DF-cx): 3.79 eV, indirect, from the zone-boundary point k = (0.5, 0, 0.5) to Γ. The least direct gap is 3.90 eV, at Γ. Here k is in the reciprocal axes of the conventional cell."]}, "run_times": {"this_calculation": ["The learned potential PET-OMat, first guess at the structure, which DFT may not use (20 atoms): 8 s on 4 vCPUs (AMD EPYC).", "VASP, vdW-DF-cx single point, 2 runs (20 atoms): 44 s (24 k-points, spin-polarised, light settings) and 89 s (96 k-points) on 32 vCPUs (Intel Xeon).", "The learned potential PET-OMat, finite-difference Hessian to precondition DFT's relaxation (20 atoms): 9 s on 4 vCPUs (Intel Xeon).", "VASP, vdW-DF-cx relaxation (20 atoms, 24 k-points, 3 steps): 1.8 min on 32 vCPUs (AMD EPYC).", "VASP, vdW-DF-cx single point with band energies (20 atoms, 36 k-points, bands at 87 k-points): 3.0 min on 32 vCPUs (AMD EPYC).", "Together these used 3.8 vCPU-hours."]}}